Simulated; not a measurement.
{"formula": "CaLa3Zn4", "space_group": "P4/mmm", "property": "plasma frequency and Fermi velocity", "method": {"name": "r²SCAN", "program": "The DFT code and BoltzTraP2 26.3.1", "known_error": "In our tests on 28 metals, its plasma frequencies missed the measured ones by 13% in the median and were mostly too high, most of all in the magnets Fe and FeSn, at 1.7 and 2.6 times the measured."}, "notes": ["BoltzTraP2 interpolated the bands from 4446 irreducible k-points. The sums over the Fermi surface are at 300 K, without spin–orbit coupling. The plasma frequency is Drude's, unscreened. All electrons are taken to have one mean free path λ, which isn't calculated. Correlations that make electrons heavier are left out.", "These are the figures of the magnetic order that is given, and can change much with that order."], "caution": "The crystal's structure or ground state is in some doubt; see the notes after the results.", "structure": {"cell": {"a": 5.285, "c": 7.459}, "sites": [["Ca", "1a", 0, 0, 0], ["La", "1b", 0, 0, 0.5], ["La", "1c", 0.5, 0.5, 0], ["La", "1d", 0.5, 0.5, 0.5], ["Zn", "4i", 0, 0.5, 0.2451]], "relaxed_in": "r²SCAN", "starting_structure": "a calculated one from the Alexandria database"}, "values": {"plasma_frequency_eV": 3.38, "rms_fermi_velocity_1e5_m_per_s": 4.11, "resistivity_times_mean_free_path_1e-16_ohm_m2": 19.6, "lowest_plasma_frequency_eV": 3.24, "highest_plasma_frequency_eV": 3.45, "resistivity_times_mean_free_path_along_best_axis_1e-16_ohm_m2": 19.3, "resistivity_times_mean_free_path_along_worst_axis_1e-16_ohm_m2": 20.4, "spin_polarisation_of_current_percent": 1}, "ground_state": {"method": "r²SCAN", "program": "dft", "energy_above_hull_meV_per_atom": 11, "magnetic_order": "ferromagnetic", "kind_of_order_is_decided_in_this_method": false}, "notes_on_the_results": {"notes": ["The plasma frequency is 3.45 eV in the ab plane and 3.24 along c, with a root mean square of 3.38.", "The resistivity times λ is 19.3 × 10⁻¹⁶ Ω m² in the ab plane and 20.4 along c, with a harmonic mean of 19.6.", "The mean plasma frequency is 2.40 eV for the majority spin and 2.38 eV for the minority spin, which add in squares. In these sums the two spins have 0.31 and 0.36 states per eV and atom, with root-mean-square velocities of 4.31 and 3.93 × 10⁵ m/s. With one relaxation time, the current's spin polarisation is 1%, in favour of the majority spin.", "The remaining notes are on the crystal's structure and ground state.", "The magnetic order is undecided, since a rougher run with opposed spins, which are slight within the atomic spheres, ended near or below parallel spins and wasn't followed up. DFT often gives a metal weak moments that the real one lacks, so this one's may not be real."]}, "run_times": {"this_property": ["r²SCAN single point with band energies, 15 runs (8 atoms, 490 k-points, spin-polarised): from 20 s (bands at 50 k-points) to 52 s (bands at 1,111 k-points) on 16 vCPUs (AMD EPYC), summing to 9.1 min.", "BoltzTraP2, band interpolation and Boltzmann transport, 5 runs (8 atoms, 12 bands): from 5 s (50 irreducible k-points) to 22 s (1,638 irreducible k-points) on 4 vCPUs (AMD EPYC), summing to 48 s.", "BoltzTraP2, band interpolation and Boltzmann transport (8 atoms, 12 bands, 4,446 irreducible k-points): 1.9 min on 32 vCPUs (AMD EPYC).", "Together these used 3.5 vCPU-hours."]}}